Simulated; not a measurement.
{"formula": "Ca3MoO6", "space_group": "P2_1/c", "property": "orbital make-up of the electronic states", "method": {"name": "r²SCAN, with Löwdin's projections of the states", "program": "our DFT code", "known_error": "In our tests on 61 crystals, our DFT code and VASP agreed within 0.05 eV on a centre and 1 point on a share nine times in ten, but another choice of orbitals often changes a share by 10 to 60% of itself, and typically moves a centre by 0.1 eV, or by 0.3 for an early metal's d and 0.7 for a metal's p."}, "notes": ["Our DFT code projects the states on free atoms' orbitals, made orthogonal by Löwdin's method, and our own script averages over energy, so counts and shares are approximate.", "A shell's centre is the mean energy of the middle 80% of its filled states, over all its element's atoms, and its marks are the means around their 10% and 90% points. Its count includes its share of the bonds, so a formally empty shell has one too.", "What a shell has below the lowest energy that is counted, as in the 2s bands of N, O and F, is left out, so its count can be short.", "Energies are from the valence-band top, and states are counted down to −12 eV. A shell may have gaps between its marks, so its centre is a mean and needn't be a level. Weight in a distant band can pull a mark far out, and the centre too.", "The shares of the highest filled and the lowest empty state are means over any states that are degenerate with them. Those within 0.3 eV can differ, since a flatter band nearby can outweigh that state.", "The rest of the states lies in shells that aren't named, such as most elements' outer s, or in no orbital, as between the atoms. Most metals' empty p shells aren't projected on, so their neighbours' counts and shares take in part of that weight.", "The empty d shell of Ca is projected on for the shares, and not for the counts.", "The d shell of Ca is wide enough to take in part of the neighbours' states, so its weight in the filled states can be too high.", "The remaining notes are on the crystal's structure and ground state.", "The gap in r²SCAN is typically 20 to 30% too narrow, by our tests."], "caution": "The crystal's structure or ground state is in some doubt; see the notes after the results.", "structure": {"cell": {"a": 5.513, "b": 5.811, "c": 9.677, "beta": 124.51}, "sites": [["Ca", "2a", 0, 0, 0], ["Ca", "4e", 0.2262, 0.0601, 0.7433], ["Mo", "2d", 0.5, 0, 0.5], ["O", "4e", 0.1657, 0.1753, 0.4492], ["O", "4e", 0.2607, 0.725, 0.4279], ["O", "4e", 0.3914, 0.054, 0.2753]], "relaxed_in": "r²SCAN", "starting_structure": "a calculated one from the Alexandria database"}, "values": {"filled_shells": {"Mo 4d": {"electrons_per_atom": 3.3, "centre_eV": -3.93, "lower_mark_eV": -4.3, "upper_mark_eV": -3.3}, "O 2p": {"electrons_per_atom": 5.1, "centre_eV": -1.71, "lower_mark_eV": -4.0, "upper_mark_eV": -0.3}}, "shares_within_0.3_eV_of_the_valence_band_top_percent": {"O 2p": 95, "Ca 3d": 3, "the rest": 2}, "shares_within_0.3_eV_of_the_conduction_band_bottom_percent": {"Mo 4d": 61, "O 2p": 24, "Ca 3d": 9, "the rest": 5}, "shares_of_the_highest_filled_state_percent": {"O 2p": 96, "Ca 3d": 2, "the rest": 2}, "shares_of_the_lowest_empty_state_percent": {"Mo 4d": 64, "O 2p": 19, "Ca 3d": 12, "the rest": 6}}, "ground_state": {"method": "r²SCAN", "program": "our DFT code", "energy_above_hull_meV_per_atom": 8, "magnetic_order": "none"}, "notes_on_the_results": {"notes": ["The remaining notes are on the crystal's structure and ground state.", "The crystal lies 8 meV per atom above another structure of this formula, one from Alexandria in space group R-3."]}, "run_times": {"this_property": ["Our DFT code, r²SCAN single point with density of states, 2 runs (20 atoms, 100 k-points, 700-point k-mesh for the density of states): 32 to 35 s each on 16 vCPUs (AMD EPYC).", "Of these, the runs added for the analysis of the shells (methods run: r²SCAN) used 8.5 vCPU-minutes.", "Of these, the runs added for the analysis of the band edges (methods run: r²SCAN) used 9.3 vCPU-minutes.", "A calculation may also rest on runs that weren't added for it."]}}